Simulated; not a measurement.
{"formula": "YbSbO4", "space_group": "P-1", "property": "magnetic ordering temperature, exchange couplings and magnons", "method": {"name": "r²SCAN fit to collinear orders' energies, with a classical Monte Carlo", "program": "The DFT code and UppASD 6.0.2", "known_error": "Our tests had too few crystals with such spins to give its error."}, "notes": ["These values belong to the calculated collinear order, which may well not be the real one, and another order would have others.", "The couplings are from the energies of collinear orders, with the relaxed crystal held. 26 runs were made, in cells of up to 48 atoms. The k-meshes have 32 to 64 points.", "The Curie–Weiss temperature is much rougher than an ordering temperature, and can have the wrong sign where couplings compete.", "With the same couplings, quantum spins S would have mean-field and Curie–Weiss temperatures (S + 1)/S times as large as these classical ones.", "An element's sites are numbered as they come in the structure.", "The remaining notes are on the crystal's structure and ground state.", "r²SCAN binds trivalent Yb too weakly, by about 0.6 eV for each Yb atom beyond its usual error, and divalent YbCl₂ by 0.4, in our tests against measurement. It also puts Yb's filled 4f levels too high, which narrows the gap of a compound of divalent Yb or closes it.", "Beside the open 4f shell of trivalent Ce, Eu or Yb, the gap in r²SCAN usually opens at the 4f levels, and was 4 to 8 times too narrow in our tests on five oxides.", "With spin–orbit coupling a gap in r²SCAN is usually too narrow, so it needn't be nearer the real one than the gap without.", "r²SCAN can choose the wrong magnetic order, or give one to a crystal that really has none."], "caution": "Some of these results are doubtful; see the notes after them.", "structure": {"cell": {"a": 5.281, "b": 7.419, "c": 7.541, "alpha": 81.5, "beta": 88.31, "gamma": 89.77}, "sites": [["Yb", "2i", 0.2156, 0.3897, 0.3473], ["Yb", "2i", 0.2652, 0.8864, 0.3672], ["Sb", "2i", 0.2373, 0.3074, 0.8364], ["Sb", "2i", 0.2749, 0.8095, 0.8364], ["O", "2i", 0.0052, 0.8828, 0.6677], ["O", "2i", 0.0346, 0.3278, 0.6138], ["O", "2i", 0.0888, 0.8121, 0.0663], ["O", "2i", 0.1232, 0.5632, 0.8309], ["O", "2i", 0.3926, 0.0625, 0.8276], ["O", "2i", 0.4017, 0.3083, 0.0688], ["O", "2i", 0.4708, 0.6194, 0.3184], ["O", "2i", 0.4918, 0.8257, 0.6114]], "relaxed_in": "r²SCAN", "starting_structure": "a guess, made by putting other elements into another crystal's structure, and relaxing or resizing it with learned potentials"}, "values": {"curie_temperature_K": null}, "ground_state": {"method": "r²SCAN", "program": "dft", "energy_above_hull_meV_per_atom": 0, "magnetic_order": "ferromagnetic", "kind_of_order_is_decided_in_this_method": false}, "notes_on_the_results": {"notes": ["Because of the f moments of Yb, none of the figures below is given as a value.", "They are fitted to E = −Σ J e·e over pairs of unit vectors, so a positive J favours parallel spins. There are 16 couplings, out to 6.3 Å, which take in those of longer bonds. Of the couplings, 6 are too small to tell from none, and taken as none. The fit misses the energies by 0.01 meV per spin, where those energies span 0.88 meV per spin. With only 8 of the couplings it misses by 0.02, so the others may be standing in for something else, and the results are rough. The spins are Yb1 1.0 and Yb2 1.0 μB, by the orders' net moments. Spin–orbit coupling is left out, and the functional describes the f moments of Yb badly, so what follows may be far from the truth.", "The chief couplings in meV, each with the first atom's number of such neighbours: Yb1–Yb2 +0.17 (1 at 3.70 Å), +0.32 (2 at 3.72 Å), +0.01 (1 at 3.92 Å), −0.03 (1 at 6.23 Å); Yb1–Yb1 +0.21 (1 at 3.73 Å), +0.03 (1 at 4.31 Å); Yb2–Yb2 +0.04 (1 at 3.79 Å), +0.04 (1 at 3.91 Å), +0.03 (2 at 5.28 Å).", "All of one atom's couplings add up to: Yb1 +1.04, Yb2 +0.94 meV.", "In the model this order is stable against every small turn, so no spiral, canting or other order lies lower.", "In a classical Monte Carlo (UppASD) it orders at 1.2 K, against 3.8 K in mean field. In one direction its order has next to no stiffness, since its layers or chains are hardly coupled or since couplings cancel, and a lone layer or chain of such spins never quite orders. So the Monte Carlo's figure is only an estimate: the temperature at which the order spreads across the finite sample that was simulated, or across one of its layers. Whether and where the real crystal orders would depend on its anisotropy and on quantum fluctuations, which are left out. The Curie–Weiss temperature is +3.8 K for these classical spins.", "Magnons, by UppASD's linear spin-wave theory without anisotropy: their band is 3.5 meV wide, and some spins twist almost freely, at least in one direction, so no stiffness is given for the long waves.", "The remaining notes are on the crystal's structure and ground state.", "The magnetic order is undecided, since the lowest states are too close to rank with confidence."]}, "run_times": {"this_property": ["r²SCAN single point, 26 runs (spin-polarised): from 14 s to 2.0 min (both of those: 24 atoms, 64 k-points) on 16 vCPUs, summing to 15 min.", "UppASD, classical Heisenberg Monte Carlo temperature scan with the model's ground state and spin waves (4 spins and 16 couplings per cell, supercells of some thousands of spins): 24 s on 16 vCPUs (AMD EPYC).", "Together these used 4.0 vCPU-hours."]}}